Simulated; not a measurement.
{"formula": "K7BaY2B15O30", "space_group": "R32", "property": "point defect", "of": {"defect": "Sr on K's site", "site": ["K", "9d", 0.4888, 0, 0]}, "method": {"name": "r²SCAN supercell at one k-point, searched from several starting structures in PBEsol, corrected for its size, and set against HSE06's band edges", "program": "VASP 6.6.1, with our DFT code for the band edges and the permittivity, and pydefect 0.10.1 for the correction"}, "notes": ["The remaining notes are on the crystal's structure and ground state.", "The gap in r²SCAN is typically 20 to 30% too narrow, by our tests."], "caution": "Some of these results are doubtful; see the notes after them.", "values": {"host_band_gap_eV": 6.18, "stable_charges": [1, 0], "further_charges_may_be_stable": true, "transition_levels": [{"charges": "+1/0", "above_valence_band_eV": null, "below_conduction_band_eV": null}], "formation_energy_with_fermi_level_at_valence_band_top_eV": {"+1": -4.07, "0": null}, "formation_energy_with_fermi_level_in_mid_gap_eV": -0.98, "growth_for_these_energies": {"favours_the_defect": "most", "chemical_potentials_from_elements_at_0_K_eV": {"Sr": -2.46, "K": -0.93}, "in_equilibrium_with": ["solid K₂B₄O₇ from the Materials Project", "solid SrB₆ from the Materials Project", "solid KSr₄(BO₃)₃ from the Materials Project", "solid KSrB₅O₉ from the Materials Project"]}, "unpaired_electrons": {"+1": 0, "0": 1}}, "structure": {"cell": {"a": 13.005, "c": 15.849}, "sites": [["K", "3a", 0, 0, 0], ["K", "9d", 0.4888, 0, 0], ["K", "9e", 0.4656, 0, 0.5], ["Ba", "3b", 0, 0, 0.5], ["Y", "6c", 0, 0, 0.2685], ["B", "9d", 0.7484, 0, 0], ["B", "18f", 0.0795, 0.544, 0.2874], ["B", "18f", 0.1006, 0.8711, 0.1297], ["O", "18f", 0.005, 0.8167, 0.0756], ["O", "18f", 0.0082, 0.4746, 0.2203], ["O", "18f", 0.0364, 0.5974, 0.3406], ["O", "18f", 0.0367, 0.1455, 0.6314], ["O", "18f", 0.0639, 0.1671, 0.1955]], "relaxed_in": "r²SCAN", "starting_structure": "a measured one from the Crystallography Open Database"}, "ground_state": {"method": "r²SCAN", "program": "our DFT code", "energy_above_hull_meV_per_atom": 4, "magnetic_order": "none"}, "notes_on_the_results": {"notes": ["Charges from +1 to −1 were calculated, in a supercell of 110 atoms whose images lie 13.0 Å apart. There, at one mean-value k-point, away from Γ, VASP relaxed 13 defect structures with PBEsol, and then, with r²SCAN, the best at each charge that the defect held. A relaxation stops, often at its first step in the second functional, once it is predicted to gain under 4 meV more in the first or 8 meV in the second, and that gain is counted. One that runs out of steps may have up to 50 meV left. The size correction (after Kumagai and Oba) uses a static permittivity of 6.3 to 7.7 by axis. Of three sites it is on the one that is lowest at a charge of +1, by 0.08 and 0.08 eV in PBEsol. Its other charges were started only there, and on another site its levels may differ.", "Aligned by the mean electrostatic potential, HSE06's valence-band top lies 0.85 eV below r²SCAN's, and its conduction-band bottom 0.33 eV above r²SCAN's, whose gap is 5.00 eV with the supercell's settings. Unless it is said below, a deep level stays put while those edges move, so its depth changes by that edge's shift.", "It isn't known whether the defect can turn negative.", "At a charge of +1, it has 6 O at 2.60 Å and 1 B at 3.21 Å, where K had 6 O at 2.79 to 2.88 Å and 1 B at 3.38 Å. At a charge of 0 the defect has the localised electron. 31% of its orbital is on one B, with 40% in all on three O, 8% on one Sr and 7% on one K nearby. The B's 3 bonds to O, of 1.35 to 1.40 Å, lengthen by 0.07 Å. The B moves 0.34 Å out of the plane of those three.", "These energies put the crystal 4 meV per atom above its competing phases of other formulas, which is within the functional's error, so it is taken as level with them, which narrows the chemical potentials' range or fixes them.", "The following capture's numbers are only for information, and aren't settled, since the energy of one of its two charges isn't. At a charge of 0 the defect can capture a hole from the valence-band top, which frees 5.12 eV. The atoms then move, by 4.4 amu^½ Å in mass-weighted distance, and give 2.10 eV to phonons, so the emission peaks at 3.02 eV. Of that relaxation, 0.42 eV is the correction for the cell's size, mostly for the ions' polarisation beyond it. The motion and its forces are only those within the cell. By the forces that set off that motion, the phonons' mean energy is 94 meV, and so the Huang–Rhys factor is 22. That makes the band 1.04 eV wide at half its height in the cold, and 1.07 eV at 300 K. The two states' parabolas cross 1.1 eV up, which is the classical barrier to capture without light. Any error in HSE06's gap passes into these energies.", "At a charge of −1 the extra electrons spread widely from each of the search's usual starting structures that settled in PBEsol, whose conduction band lies too low. So four distorted starting structures were relaxed again at a k-point where that band lies 0.30 eV higher. The lowest structure that kept those electrons localised was relaxed in r²SCAN at the usual k-point, but gave no such state there. A DX centre isn't ruled out.", "At a charge of 0 the electron is loosely trapped. In our tests such ones came out up to 1.1 eV deeper than in HSE06, so that charge's energy and levels aren't settled.", "These numbers aren't settled, and are only for information. With the Fermi level at the valence-band top, the formation energy came out at 1.05 eV at a charge of 0. A localised carrier's energy is from an orbital of the distorted cell without it, and moves with its band edge from r²SCAN to HSE06. Counted from the valence-band top, the runs put the level (+1/0) at 5.12 eV.", "O₂ is taken as no richer than at 1000 K and 1 bar, and all else is at 0 K. With the Fermi level less than 4.07 eV above the valence-band top its energy is below zero, so it would form until it had pushed the Fermi level back.", "Only the nearest neighbours are listed, so longer bonds may be left out. HSE06 often makes so wide a gap too narrow, by a few tenths of an eV or, in the widest, by over 2 eV, so levels may lie further from one edge or both than is given, and one just inside the true gap may be missed. The edges' error also passes into the formation energies of charged states, and of those with a shallow or localised carrier."], "on_the_method": {"known_error": "Twenty donors' levels were 0.15 eV from measured ones on average, but the seven deeper than 0.1 eV were 0.4 off and the worst 1.4; formation energies were 0.5 eV off for Schottky and Frenkel pairs, nearly all in halides, and a like calculation of neutral oxygen vacancies was 0.8 eV off."}}, "run_times": {"this_property": ["Our DFT code, r²SCAN single point (55 atoms, 3×3×3 k-mesh): 13 s on 16 vCPUs (Intel Xeon).", "Our DFT code, HSE06 single point (55 atoms, 2×2×2 k-mesh): 1.7 min on 16 vCPUs (AMD EPYC).", "Our DFT code, r²SCAN single point with band energies (55 atoms, 32 k-points, bands at 4 k-points): 26 s on 16 vCPUs (Intel Xeon).", "Our DFT code, r²SCAN DFPT Γ-point phonons, permittivity and Born charges with their ground state (55 atoms, 3×3×3 k-mesh, further k-points of its own for the field's response): 8.7 min on 16 vCPUs (Intel Xeon).", "pydefect, finite-size charge corrections, 20 runs: 2 to 4 s each on 4 vCPUs, summing to 46 s.", "Its runs, timed or not, include those on the perfect crystal, and any on an element, but not those behind its hull of competing phases."]}}